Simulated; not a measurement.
{"formula": "Ca12Al14O33", "space_group": "I-4", "property": "relaxed structure and ground state", "method": {"name": "AM05", "program": "VASP 6.6.1", "in_general": "The crystal is relaxed with density functional theory in VASP, a plane-wave PAW code, using AM05, a GGA functional, with spin. DFT starts from a learned potential's guess (PET-MAD or PET-OMat) where that lies near the starting structure, and from the starting structure too where the guess goes far. A few collinear magnetic orders are tried wherever a moment survives, and the relaxation keeps the starting symmetry unless such an order lowers it. All this is at 0 K, for perfectly ordered crystals, without zero-point energy, spin–orbit coupling, a Hubbard U or long-range dispersion forces. VASP gives the energies, forces and stresses, and our own optimiser moves the atoms and the cell, with the stress corrected for the finite cutoff.", "caveats": ["The real crystal has an extra oxide ion in a sixth of its cages, at random. This is an ordered model of it."]}, "values": {"volume_Å3_per_atom": 14.6, "density_g_per_cm3": 2.67, "band_gap_eV": 2.24, "least_direct_gap_eV": 2.24, "magnetic_order": "none"}, "structure": {"cell": {"a": 12.023, "c": 11.921}, "sites": [["Ca", "4e", 0, 0, 0.3232], ["Ca", "4f", 0, 0.5, 0.5132], ["Ca", "8g", 0.1126, 0.247, 0.1234], ["Ca", "8g", 0.1346, 0.7532, 0.6235], ["Al", "2a", 0, 0, 0], ["Al", "2c", 0, 0.5, 0.25], ["Al", "8g", 0.0169, 0.7694, 0.8571], ["Al", "8g", 0.0178, 0.7305, 0.3929], ["Al", "8g", 0.1257, 0.2502, 0.6258], ["O", "2b", 0, 0, 0.5], ["O", "8g", 0.0346, 0.191, 0.7231], ["O", "8g", 0.0364, 0.3092, 0.526], ["O", "8g", 0.0585, 0.597, 0.3416], ["O", "8g", 0.0613, 0.8934, 0.9211], ["O", "8g", 0.0673, 0.3183, 0.9369], ["O", "8g", 0.0703, 0.1937, 0.3074], ["O", "8g", 0.148, 0.7121, 0.8151], ["O", "8g", 0.1536, 0.7794, 0.4283]], "relaxed_in": "AM05", "starting_structure": "a calculated one from the Alexandria database", "before_relaxation": {"space_group": "I-4", "cell": {"a": 12.117, "c": 12.015}, "sites": [["Ca", "4e", 0, 0, 0.3227], ["Ca", "4f", 0, 0.5, 0.5141], ["Ca", "8g", 0.1116, 0.2468, 0.1232], ["Ca", "8g", 0.1354, 0.7535, 0.6234], ["Al", "2a", 0, 0, 0], ["Al", "2c", 0, 0.5, 0.25], ["Al", "8g", 0.0167, 0.7694, 0.857], ["Al", "8g", 0.0179, 0.7304, 0.3927], ["Al", "8g", 0.1258, 0.2504, 0.6257], ["O", "2b", 0, 0, 0.5], ["O", "8g", 0.0352, 0.1921, 0.7234], ["O", "8g", 0.037, 0.3082, 0.5253], ["O", "8g", 0.0578, 0.5972, 0.3412], ["O", "8g", 0.0599, 0.8933, 0.9209], ["O", "8g", 0.0672, 0.3179, 0.9366], ["O", "8g", 0.0697, 0.1941, 0.3074], ["O", "8g", 0.1475, 0.7116, 0.8161], ["O", "8g", 0.1533, 0.7797, 0.4272]]}}, "notes_on_the_results": {"notes": ["Relaxed Ca₁₂Al₁₄O₃₃: space group I-4, 59 atoms in the primitive cell, 14.60 Å³ per atom, 2.67 g/cm³", "Neighbours: Ca1 has 5 O (1 at 2.11, 2 at 2.40 and 2 at 2.49 Å) [distorted CaO₅ square pyramid; 2 more O at 3.27 Å]. Ca2, Ca3 and Ca4 have 6 O at 2.30 to 2.53 Å [distorted CaO₆ trigonal prism]. Al1, Al2, Al3, Al4 and Al5 have 4 O at 1.73 to 1.79 Å [AlO₄ tetrahedron, angles 97 to 122°]. O1 has 2 Ca at 2.11 Å (180° apart). O2, O3, O4, O8 and O9 have 2 Al at 1.75 to 1.79 Å (135 to 137° apart) and 2 Ca at 2.34 to 2.53 Å. O5 has 2 Al at 1.75 and 1.76 Å (136° apart) and 1 Ca at 2.30 Å. O6 and O7 have 1 Al at 1.73 to 1.74 Å and 3 Ca at 2.34 to 2.49 Å. The shortest Ca–Al distance is 3.10 Å, Al–Al 3.26 Å and Ca–Ca 3.44 Å.", "Elemental O couldn't be calculated in AM05, so there is no formation energy.", "Magnetism: no moments survive from a start with parallel spins.", "Band gap (AM05): 2.24 eV, direct, at Γ."]}, "run_times": {"this_calculation": ["The learned potential PET-MAD, first guess at the structure, which DFT may not use (59 atoms): 22 s on 4 vCPUs (AMD EPYC).", "VASP, AM05 single point, 2 runs (59 atoms): 5.0 min (3×3×3 k-mesh) and 5.0 min (2×2×2 k-mesh, spin-polarised, light settings) on 32 vCPUs (AMD EPYC).", "The learned potential PET-OMat, finite-difference Hessian to precondition DFT's relaxation (59 atoms): 23 s on 4 vCPUs (AMD EPYC).", "VASP, AM05 relaxation (59 atoms, 2×2×2 k-mesh, 4 steps): 12 min on 32 vCPUs (AMD EPYC).", "VASP, AM05 single point with band energies (59 atoms, 16 k-points, bands at 17 k-points): 11 min on 32 vCPUs (AMD EPYC).", "Together these used 18 vCPU-hours."]}}